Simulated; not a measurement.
{"formula": "SnTaTe2", "space_group": "P-6m2", "property": "orbital make-up of the electronic states", "method": {"name": "r²SCAN+rVV10, with Löwdin's projections of the states", "program": "our DFT code", "known_error": "In our tests on 61 crystals, our DFT code and VASP agreed within 0.05 eV on a centre and 1 point on a share nine times in ten, but another choice of orbitals often changes a share by 10 to 60% of itself, and typically moves a centre by 0.1 eV, or by 0.3 for an early metal's d and 0.7 for a metal's p."}, "notes": ["Our DFT code projects the states on free atoms' orbitals, made orthogonal by Löwdin's method, and our own script averages over energy, so counts and shares are approximate.", "A shell's centre is the mean energy of the middle 80% of its filled states, over all its element's atoms, and its marks are the means around their 10% and 90% points. Its count includes its share of the bonds, so a formally empty shell has one too.", "Energies are from the Fermi level, and states are counted down to −17 eV. A shell may have gaps between its marks, so its centre is a mean and needn't be a level. Weight in a distant band can pull a mark far out, and the centre too.", "Densities of states are of both spins, and are converged to about 5%, except beside narrow peaks and in dips. Those at the Fermi level are averaged over about 0.1 eV, so beside a steep edge they take in its tail.", "The rest of the states lies in shells that aren't named, such as most elements' outer s, or in no orbital, as between the atoms. Most metals' empty p shells aren't projected on, so their neighbours' counts and shares take in part of that weight.", "These states are calculated without spin–orbit coupling, which would split Sn 5p, Ta 5d and Te 5p."], "structure": {"cell": {"a": 3.616, "c": 9.907}, "sites": [["Sn", "1a", 0, 0, 0], ["Ta", "1d", "1/3", "2/3", 0.5], ["Te", "2g", 0, 0, 0.3168]], "relaxed_in": "r²SCAN+rVV10", "starting_structure": "a calculated one from the Alexandria database"}, "values": {"filled_shells": {"Sn 5s": {"electrons_per_atom": 1.8, "centre_eV": -6.55, "lower_mark_eV": -8.6, "upper_mark_eV": -2.1}, "Sn 5p": {"electrons_per_atom": 2.2, "centre_eV": -2.61, "lower_mark_eV": null, "upper_mark_eV": -0.5}, "Ta 5d": {"electrons_per_atom": 4.2, "centre_eV": -2.4, "lower_mark_eV": -7.2, "upper_mark_eV": -0.3}, "Te 5s": {"electrons_per_atom": 1.7, "centre_eV": -11.73, "lower_mark_eV": -12.7, "upper_mark_eV": -8.1}, "Te 5p": {"electrons_per_atom": 4.2, "centre_eV": -3.37, "lower_mark_eV": -5.8, "upper_mark_eV": -1.2}}, "states_at_the_fermi_level_per_eV_per_atom": 0.54, "mean_states_per_eV_per_atom_in_ranges_from_the_fermi_level": {"−1.5 to 0 eV": 0.62, "−0.3 to 0 eV": 0.6, "0 to 0.3 eV": 0.29, "0 to 1.5 eV": 0.28}, "shares_at_the_fermi_level_percent": {"Ta 5d": 54, "Sn 5p": 20, "Te 5p": 16, "Sn 5s": 4, "Te 5s": 1, "the rest": 5}, "states_at_the_fermi_level_per_eV_per_atom_of_its_element": {"Sn 5s": 0.09, "Sn 5p": 0.44, "Ta 5d": 1.17, "Te 5s": 0.009, "Te 5p": 0.17}}, "ground_state": {"method": "r²SCAN+rVV10", "program": "our DFT code", "energy_above_hull_meV_per_atom": 113, "magnetic_order": "none"}, "notes_on_the_results": {"notes": ["Part of Sn 5p lies far down, among the s bands, which pull its lower mark down to −7.6 eV, so that isn't given as a value.", "Within 1.5 eV of the Fermi level the density of states, per eV and atom and averaged over about 0.1 eV, is highest (1.01) at the lower end of that range. Within 1.5 eV of the Fermi level it is lowest (0.16) at +0.70 eV."]}, "run_times": {"this_property": ["Our DFT code, r²SCAN+rVV10 single point with density of states (4 atoms, 484 k-points, 3,087-point k-mesh for the density of states): 56 s on 4 vCPUs (Intel Xeon)."]}}